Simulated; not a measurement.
{"material": "Tl(0001) on Mo₂N(101) (anti-anatase structure)", "family": "metal films on conducting carbides and nitrides", "design": {"metal": "Tl(0001)", "substrate": "Mo2N(101)"}, "interface": "Tl(0001) on Mo₂N(101) (anti-anatase structure)", "metal_structure": "hcp", "model": "A clean film on a clean face, at 0 K. It is strained to a common cell with at least six of its atoms to a layer, and never to a smaller one or a multiple of that, even where the two lattices match, so it usually meets the face at many different sites. The work of adhesion is the work to part them, or twice the metal's surface energy if that is less. The contact angle follows from it by the Young–Dupré equation.", "method": "r²SCAN+rVV10 with PAW at 450 eV, in the DFT code. The learned potential PET-MAD searched for the face's reconstruction and the film's placing, and DFT relaxed the lowest that it found, with the ceramic's lower half held and the film's outer layers rigid. There is no dipole correction. Each material's crystal and surface energy, and an insulator's band edges, were calculated once beforehand, and aren't among this design's timed runs.", "check_against_measurements": {"summary": "The work of adhesion was compared with published wetting, mostly read at second hand (Samsonov 1980, Xiao 1996, Nicholas 1998, Frage 2002, and others). Nearly all is of liquid drops, whose works were divided by 0.78, the median ratio of the liquids' measured tensions to the calculated surface energies. Only six pairs on these crystals were scored, too few for a verdict. Changes between Ag, Cu, Co and Ni on TiN were 0.89 J/m² off, against 1.68 for predicting none. The one change of substrate was 2.7 J/m² off, against a single doubtful angle for Co on ZrN, so the least change is supported only for a change of metal. On TiN and TiC, Ag, Cu, Co and Sn came out 0.5 to 1.2 J/m² too high. Pairs that reacted in the laboratory or were disputed were left out, though some are allowed here, such as Co on TiC. The angle was not scored, and the height is unchecked. Those six are all on the rock salt structure. Two that were found later, Cu on Mo₂C and Ag on Ti₂SnC, were missed by 0.1 and 0.2 J/m². The second was calculated to wet fully, so its value is just twice silver's surface energy. The other structures are unchecked, as are films of Sb, Bi and compounds.", "properties": {"work of adhesion": {"bar": "missed, with an error in a change of 1.30 J/m² where at most 0.45 was allowed, on 4 independent changes where 8 were needed", "least_change_taken_as_resolved": "1.5 J/m²"}}}, "caution": "Some of these results are doubtful; see the notes after them.", "work_of_adhesion_J_per_m2": 0.94, "work_to_part_J_per_m2": 1.63, "work_to_part_before_sides_relax_J_per_m2": 1.87, "work_to_part_by_PET_MAD_J_per_m2": 1.26, "given_back_as_sides_relax_J_per_m2": {"film": 0.16, "ceramic": 0.09}, "contact_angle_degrees": 0, "metal_surface_energy_J_per_m2": 0.47, "ceramic_surface_energy_mean_of_both_faces_J_per_m2": 2.63, "first_layer_above_highest_ceramic_atom_angstrom": 2.09, "first_layer_to_nearest_ceramic_atom": {"Tl–Mo": {"least_angstrom": 2.89, "mean_angstrom": 3.02, "film_atoms": 11, "film_atoms_near_the_least": 10, "near_means_within_angstrom": 0.35}, "Tl–N": {"least_angstrom": 2.5, "mean_angstrom": 2.97, "film_atoms": 11, "film_atoms_near_the_least": 3, "near_means_within_angstrom": 0.35}}, "in_the_top_angstrom_of_a_cell_of_the_bare_face": "1 N and 1 Mo", "area_angstrom2": 114.3, "film_principal_strains": [0.0267, -0.0396], "angle_as_laid_between_film_shortest_in_plane_bond_and_face_shortest_repeat_degrees": 13.2, "k_mesh": [3, 2, 1], "crystals": ["Mo₂N is indexed in I41/amd, with a = 4.248 Å, c = 7.903 Å, as DFT relaxed it. It started from the Crystallography Open Database's entry 1541975, which PET-MAD relaxed first."], "structure_relaxed_by_PET_MAD": {"cell_angstrom": [[-8.11, 3.839, 0.0], [-5.453, -11.518, 0.0], [0.0, 0.0, 32.05]], "elements": ["Mo", "Mo", "Mo", "Mo", "Mo", "Mo", "N", "N", "N", "N", "N", "N", "N", "N", "N", "N", "N", "N", "Mo", "Mo", "Mo", "Mo", "Mo", "Mo", "Mo", "Mo", "Mo", "Mo", "Mo", "Mo", "Mo", "Mo", "Mo", "Mo", "Mo", "Mo", "Mo", "Mo", "Mo", "Mo", "Mo", "Mo", "N", "N", "N", "N", "N", "N", "N", "N", "N", "N", "N", "N", "Mo", "Mo", "Mo", "Mo", "Mo", "Mo", "Mo", "Mo", "Mo", "Mo", "Mo", "Mo", "Mo", "Mo", "Mo", "Mo", "Mo", "Mo", "Mo", "Mo", "Mo", "Mo", "Mo", "Mo", "N", "N", "N", "N", "N", "N", "N", "N", "N", "N", "N", "N", "Mo", "Mo", "Mo", "Mo", "Mo", "Mo", "Mo", "Mo", "Mo", "Mo", "Mo", "Mo", "Mo", "Mo", "Mo", "Mo", "Mo", "Mo", "Tl", "Tl", "Tl", "Tl", "Tl", "Tl", "Tl", "Tl", "Tl", "Tl", "Tl", "Tl", "Tl", "Tl", "Tl", "Tl", "Tl", "Tl", "Tl", "Tl", "Tl", "Tl", "Tl", "Tl", "Tl", "Tl", "Tl", "Tl", "Tl", "Tl", "Tl", "Tl", "Tl", "Tl", "Tl", "Tl", "Tl", "Tl", "Tl", "Tl", "Tl", "Tl", "Tl", "Tl"], "positions_angstrom": [[-4.032, -7.499, 5.693], [-8.996, -7.499, 5.693], [-2.215, -3.659, 5.693], [-7.178, -3.659, 5.693], [-0.397, 0.18, 5.693], [-5.361, 0.18, 5.693], [-3.122, -5.582, 5.5], [-8.086, -5.582, 5.5], [-1.305, -1.743, 5.5], [-6.268, -1.743, 5.5], [-4.94, -9.421, 5.5], [-4.451, 2.096, 5.5], [-5.716, -6.705, 6.407], [-10.679, -6.705, 6.407], [-3.898, -2.866, 6.407], [-8.862, -2.866, 6.407], [-2.081, 0.973, 6.407], [-7.044, 0.973, 6.407], [-4.762, -4.809, 6.519], [-9.726, -4.809, 6.519], [-2.945, -0.969, 6.519], [-7.908, -0.969, 6.519], [-6.58, -8.648, 6.519], [-6.091, 2.87, 6.519], [-7.304, -5.95, 7.386], [-12.267, -5.95, 7.386], [-5.486, -2.111, 7.386], [-10.45, -2.111, 7.386], [-3.668, 1.728, 7.386], [-8.632, 1.728, 7.386], [-4.649, -7.211, 8.244], [-9.613, -7.211, 8.244], [-2.832, -3.372, 8.244], [-7.795, -3.372, 8.244], [-1.014, 0.467, 8.244], [-5.978, 0.467, 8.244], [-5.272, -4.564, 9.161], [-10.236, -4.564, 9.161], [-3.454, -0.724, 9.161], [-8.418, -0.724, 9.161], [-7.089, -8.403, 9.161], [-6.6, 3.115, 9.161], [-6.294, -6.432, 9.241], [-11.258, -6.432, 9.241], [-4.477, -2.593, 9.241], [-9.44, -2.593, 9.241], [-2.659, 1.246, 9.241], [-7.623, 1.246, 9.241], [-3.81, -7.596, 10.17], [-8.774, -7.596, 10.17], [-1.993, -3.756, 10.17], [-6.956, -3.756, 10.17], [-0.175, 0.083, 10.17], [-5.139, 0.083, 10.17], [-2.989, -5.634, 10.222], [-7.953, -5.634, 10.222], [-1.172, -1.795, 10.222], [-6.135, -1.795, 10.222], [-4.807, -9.474, 10.222], [-4.318, 2.044, 10.222], [-5.484, -6.788, 11.222], [-10.472, -6.807, 11.182], [-3.687, -2.972, 11.188], [-8.651, -2.959, 11.185], [-1.87, 0.874, 11.189], [-6.822, 0.898, 11.205], [-5.904, -4.253, 12.031], [-10.888, -4.286, 12.011], [-4.111, -0.442, 12.006], [-9.026, -0.415, 11.96], [-7.69, -8.099, 11.95], [-7.256, 3.442, 12.048], [-3.47, -5.416, 12.828], [-8.606, -5.324, 12.916], [-1.842, -1.483, 12.939], [-6.824, -1.476, 13.046], [-5.488, -9.166, 13.076], [-4.809, 2.277, 12.814], [-4.448, -7.364, 12.978], [-9.376, -7.32, 12.885], [-2.596, -3.486, 12.906], [-7.612, -3.48, 12.93], [-0.844, 0.355, 12.969], [-5.792, 0.332, 12.946], [-5.084, -4.625, 15.339], [-10.916, -5.569, 15.715], [-4.34, -1.726, 15.697], [-9.25, -1.563, 15.78], [-8.0, -9.235, 15.792], [-6.44, 3.067, 15.343], [-5.79, -6.313, 14.104], [-10.989, -6.835, 14.021], [-4.217, -3.005, 14.034], [-9.248, -2.721, 13.989], [-2.512, 1.098, 13.982], [-7.135, 1.39, 14.056], [-11.49, -4.02, 14.688], [-8.172, -7.64, 14.534], [-9.483, 0.043, 14.555], [-6.809, -3.888, 14.746], [-13.634, -7.712, 14.806], [-4.785, -0.143, 14.672], [-3.28, -5.406, 15.584], [-8.926, -5.388, 15.49], [-2.3, -1.55, 15.483], [-7.251, -1.536, 15.654], [-6.003, -9.183, 15.619], [-4.643, 2.278, 15.569], [-11.98, -6.738, 17.698], [-16.507, -3.415, 17.848], [-13.116, -3.319, 17.481], [-13.584, -10.07, 17.166], [-10.688, -9.809, 18.412], [-15.376, -7.191, 17.762], [-16.454, -11.797, 18.192], [-13.09, -12.738, 18.686], [-18.051, -9.08, 18.136], [-15.301, -15.089, 17.774], [-20.088, -11.967, 17.741], [-14.414, -5.11, 20.181], [-11.027, -5.569, 20.803], [-15.606, -1.993, 20.893], [-16.521, -7.908, 20.986], [-13.152, -8.346, 20.772], [-17.678, -4.702, 21.074], [-18.868, -10.823, 20.945], [-15.331, -11.08, 21.04], [-19.908, -7.535, 21.175], [-17.667, -13.961, 20.769], [-14.306, -14.365, 21.072], [-12.66, -6.374, 23.791], [-17.325, -2.884, 23.791], [-13.88, -3.233, 23.791], [-14.884, -9.166, 23.791], [-11.44, -9.515, 23.791], [-16.105, -6.025, 23.791], [-17.108, -11.958, 23.791], [-13.664, -12.307, 23.791], [-18.329, -8.817, 23.791], [-15.888, -15.099, 23.791], [-20.553, -11.609, 23.791], [-14.215, -5.21, 26.55], [-10.77, -5.56, 26.55], [-15.435, -2.069, 26.55], [-16.439, -8.003, 26.55], [-12.994, -8.352, 26.55], [-17.66, -4.861, 26.55], [-18.664, -10.795, 26.55], [-15.219, -11.144, 26.55], [-19.884, -7.654, 26.55], [-17.443, -13.936, 26.55], [-13.998, -14.285, 26.55]]}, "structure_relaxed_by_DFT": {"cell_angstrom": [[-8.11, 3.839, 0.0], [-5.453, -11.518, 0.0], [0.0, 0.0, 32.05]], "elements": ["Mo", "Mo", "Mo", "Mo", "Mo", "Mo", "N", "N", "N", "N", "N", "N", "N", "N", "N", "N", "N", "N", "Mo", "Mo", "Mo", "Mo", "Mo", "Mo", "Mo", "Mo", "Mo", "Mo", "Mo", "Mo", "Mo", "Mo", "Mo", "Mo", "Mo", "Mo", "Mo", "Mo", "Mo", "Mo", "Mo", "Mo", "N", "N", "N", "N", "N", "N", "N", "N", "N", "N", "N", "N", "Mo", "Mo", "Mo", "Mo", "Mo", "Mo", "Mo", "Mo", "Mo", "Mo", "Mo", "Mo", "Mo", "Mo", "Mo", "Mo", "Mo", "Mo", "Mo", "Mo", "Mo", "Mo", "Mo", "Mo", "N", "N", "N", "N", "N", "N", "N", "N", "N", "N", "N", "N", "Mo", "Mo", "Mo", "Mo", "Mo", "Mo", "Mo", "Mo", "Mo", "Mo", "Mo", "Mo", "Mo", "Mo", "Mo", "Mo", "Mo", "Mo", "Tl", "Tl", "Tl", "Tl", "Tl", "Tl", "Tl", "Tl", "Tl", "Tl", "Tl", "Tl", "Tl", "Tl", "Tl", "Tl", "Tl", "Tl", "Tl", "Tl", "Tl", "Tl", "Tl", "Tl", "Tl", "Tl", "Tl", "Tl", "Tl", "Tl", "Tl", "Tl", "Tl", "Tl", "Tl", "Tl", "Tl", "Tl", "Tl", "Tl", "Tl", "Tl", "Tl", "Tl"], "positions_angstrom": [[-4.032, -7.499, 5.693], [-8.996, -7.499, 5.693], [-2.215, -3.659, 5.693], [-7.178, -3.659, 5.693], [-0.397, 0.18, 5.693], [-5.361, 0.18, 5.693], [-3.122, -5.582, 5.5], [-8.086, -5.582, 5.5], [-1.305, -1.743, 5.5], [-6.268, -1.743, 5.5], [-4.94, -9.421, 5.5], [-4.451, 2.096, 5.5], [-5.716, -6.705, 6.407], [-10.679, -6.705, 6.407], [-3.898, -2.866, 6.407], [-8.862, -2.866, 6.407], [-2.081, 0.973, 6.407], [-7.044, 0.973, 6.407], [-4.762, -4.809, 6.519], [-9.726, -4.809, 6.519], [-2.945, -0.969, 6.519], [-7.908, -0.969, 6.519], [-6.58, -8.648, 6.519], [-6.091, 2.87, 6.519], [-7.304, -5.95, 7.386], [-12.267, -5.95, 7.386], [-5.486, -2.111, 7.386], [-10.45, -2.111, 7.386], [-3.668, 1.728, 7.386], [-8.632, 1.728, 7.386], [-4.649, -7.211, 8.244], [-9.613, -7.211, 8.244], [-2.832, -3.372, 8.244], [-7.795, -3.372, 8.244], [-1.014, 0.467, 8.244], [-5.978, 0.467, 8.244], [-5.272, -4.564, 9.161], [-10.236, -4.564, 9.161], [-3.454, -0.724, 9.161], [-8.418, -0.724, 9.161], [-7.089, -8.403, 9.161], [-6.6, 3.115, 9.161], [-6.294, -6.432, 9.241], [-11.258, -6.432, 9.241], [-4.477, -2.593, 9.241], [-9.44, -2.593, 9.241], [-2.659, 1.246, 9.241], [-7.623, 1.246, 9.241], [-3.81, -7.596, 10.17], [-8.774, -7.596, 10.17], [-1.993, -3.756, 10.17], [-6.956, -3.756, 10.17], [-0.175, 0.083, 10.17], [-5.139, 0.083, 10.17], [-2.989, -5.634, 10.222], [-7.953, -5.634, 10.222], [-1.172, -1.795, 10.222], [-6.135, -1.795, 10.222], [-4.807, -9.474, 10.222], [-4.318, 2.044, 10.222], [-5.457, -6.8, 11.201], [-10.452, -6.808, 11.154], [-3.668, -2.97, 11.167], [-8.63, -2.933, 11.168], [-1.839, 0.897, 11.17], [-6.8, 0.893, 11.182], [-5.896, -4.26, 12.019], [-10.889, -4.292, 11.984], [-4.107, -0.449, 11.983], [-9.026, -0.412, 11.959], [-7.69, -8.101, 11.949], [-7.24, 3.432, 12.038], [-3.511, -5.384, 12.806], [-8.649, -5.279, 12.923], [-1.851, -1.445, 12.95], [-6.825, -1.486, 13.001], [-5.486, -9.172, 13.051], [-4.855, 2.311, 12.79], [-4.451, -7.358, 12.974], [-9.387, -7.314, 12.879], [-2.606, -3.48, 12.899], [-7.626, -3.477, 12.911], [-0.842, 0.359, 12.957], [-5.803, 0.336, 12.935], [-5.089, -4.664, 15.296], [-10.869, -5.587, 15.66], [-4.309, -1.727, 15.632], [-9.26, -1.555, 15.734], [-8.02, -9.229, 15.744], [-6.45, 3.021, 15.338], [-5.788, -6.366, 14.121], [-10.978, -6.777, 14.003], [-4.222, -2.943, 13.988], [-9.249, -2.714, 13.96], [-2.505, 1.107, 13.939], [-7.148, 1.335, 14.062], [-11.484, -4.016, 14.669], [-8.187, -7.624, 14.529], [-9.508, 0.061, 14.553], [-6.8, -3.863, 14.725], [-13.62, -7.689, 14.803], [-4.773, -0.134, 14.634], [-3.32, -5.414, 15.612], [-8.904, -5.395, 15.515], [-2.305, -1.558, 15.504], [-7.286, -1.53, 15.648], [-6.025, -9.189, 15.616], [-4.674, 2.259, 15.569], [-12.089, -6.666, 17.598], [-16.602, -3.39, 17.825], [-13.236, -3.223, 17.362], [-13.58, -10.122, 17.09], [-10.757, -9.644, 18.403], [-15.363, -7.254, 17.643], [-16.564, -11.667, 18.141], [-13.208, -12.762, 18.626], [-18.157, -8.917, 18.062], [-15.444, -15.051, 17.723], [-20.201, -11.892, 17.66], [-14.359, -5.103, 19.92], [-11.03, -5.637, 20.732], [-15.556, -1.995, 20.733], [-16.467, -7.929, 20.87], [-13.118, -8.358, 20.585], [-17.572, -4.73, 21.003], [-18.844, -10.825, 20.772], [-15.261, -11.084, 20.903], [-19.848, -7.542, 21.027], [-17.631, -13.972, 20.702], [-14.295, -14.447, 20.961], [-12.651, -6.364, 23.596], [-17.316, -2.874, 23.596], [-13.871, -3.223, 23.596], [-14.875, -9.156, 23.596], [-11.431, -9.505, 23.596], [-16.096, -6.015, 23.596], [-17.1, -11.948, 23.596], [-13.655, -12.297, 23.596], [-18.32, -8.807, 23.596], [-15.879, -15.09, 23.596], [-20.544, -11.599, 23.596], [-14.206, -5.201, 26.355], [-10.761, -5.55, 26.355], [-15.426, -2.059, 26.355], [-16.43, -7.993, 26.355], [-12.986, -8.342, 26.355], [-17.651, -4.852, 26.355], [-18.655, -10.785, 26.355], [-15.21, -11.134, 26.355], [-19.875, -7.644, 26.355], [-17.434, -13.926, 26.355], [-13.99, -14.275, 26.355]]}, "work_of_adhesion_is_capped": "The calculated work to part is larger than the metal's own work of cohesion, so the work of adhesion is the latter. The work to part is the interface's, and a margin of under about 0.1 J/m² doesn't settle which would break first.", "notes_on_the_results": {"warnings": ["The first layer's atoms have moved sideways against one another by 0.5 Å in rms, so that layer has turned or rearranged under the rest of the film, and the results are for that structure. In PET-MAD this placing takes 1.26 J/m² to part, against a median of 1.14 for all 16."]}, "run_times": ["search of a film's placings with PET-MAD (152 atoms): 137 s on 16 vCPUs (AMD EPYC).", "r²SCAN+rVV10 relaxation of a slab, 5 runs (44 to 152 atoms): 50 to 387 s each on 16 vCPUs (AMD EPYC)."]}